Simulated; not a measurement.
{"formula": "KNpF6", "space_group": "P-31c", "property": "electric field gradients and quadrupole couplings", "method": {"name": "r²SCAN+U (U = 1 eV on Np)", "program": "dft", "known_error": "In our tests on 74 crystals, none a known magnet or with a U, 83 quadrupole couplings lay typically 10% from the measured ones, but small ones can be far off, and in four salts with nearly degenerate d orbitals Fe's Mössbauer splittings were mostly 1.6 to 3 times too large."}, "notes": ["The gradients are for atoms at rest. Vzz is the tensor's principal value of largest size. A coupling is the size of eQVzz/h, for the isotope's tabulated quadrupole moment Q (Stone, IAEA, INDC(NDS)-0833, 2021).", "Spin–orbit coupling is left out, which can move the gradients at and beside Np. In our tests it moved some heavy elements' by next to nothing, and Bi's in Bi₂Se₃ by over half.", "The gradients are those of the magnetic state, whose order, uneven filling of the orbitals or slight distortion can give a site a gradient or an asymmetry that the structure's symmetry forbids. Where it makes a site's atoms differ, the largest is given. An NQR line leaves out the hyperfine field of that order, which would split it.", "The remaining notes are on the crystal's structure and ground state.", "The ground state's moments on neptunium are the spins alone, without the orbital moments that spin–orbit coupling brings. The real moments on neptunium, and their order, may be quite different, or they may vanish.", "With spin–orbit coupling a gap in r²SCAN+U is usually too narrow, so it needn't be nearer the real one than the gap without.", "r²SCAN+U can choose the wrong magnetic order, or give one to a crystal that really has none."], "caution": "The crystal's structure or ground state is in some doubt; see the notes after the results.", "structure": {"cell": {"a": 5.473, "c": 12.374}, "sites": [["K", "2c", "1/3", "2/3", 0.25], ["Np", "2b", 0, 0, 0], ["F", "12i", 0.005, 0.3027, 0.1019]], "relaxed_in": "r²SCAN+U (U = 1 eV on Np)", "starting_structure": "a calculated one from the Alexandria database"}, "values": {"sites": {"K": {"Vzz_1e21_V_per_m2": -2.16, "asymmetry": 0.0, "Vzz_axis": "along c", "isotope": "39K", "quadrupole_coupling_size_MHz": 3.15, "highest_NQR_line_MHz": 1.57}, "Np": {"Vzz_1e21_V_per_m2": null}, "F": {"Vzz_1e21_V_per_m2": 5.33, "asymmetry": 0.25}}}, "ground_state": {"method": "r²SCAN+U", "program": "dft", "energy_above_hull_meV_per_atom": 5, "magnetic_order": "ferromagnetic", "kind_of_order_is_decided_in_this_method": false}, "notes_on_the_results": {"notes": ["In 10²¹ V/m², Vzz comes out as −14.0 (asymmetry 0.00) at Np. That isn't given as a value, since the f shell may be partly filled, and this calculation can't be relied on for which of its orbitals are filled.", "The remaining notes are on the crystal's structure and ground state.", "The magnetic order is undecided, since the lowest states are too close to rank with confidence.", "The electrons with a U may settle in several states, and this is the lowest that a search found in this cell."]}, "run_times": {"this_property": ["r²SCAN+U single point with electric field gradients (16 atoms, 150 k-points, spin-polarised): 29 s on 16 vCPUs (Intel Xeon)."]}}